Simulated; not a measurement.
{"formula": "SnSe2", "space_group": "Fd-3m", "property": "electric field gradients and quadrupole couplings", "method": {"name": "r²SCAN+rVV10", "program": "dft", "known_error": "In our tests on 74 crystals, 83 quadrupole couplings of various elements lay typically 10% from the measured ones, and within 25% four times in five, though small ones can be far off."}, "notes": ["The gradients are for atoms at rest. Vzz is the tensor's principal value of largest size.", "Spin–orbit coupling is left out, which can move the gradients at and beside Sn. In our tests it moved some heavy elements' by next to nothing, and Bi's in Bi₂Se₃ by over half."], "caution": "The crystal's structure or ground state is in some doubt; see the notes after the results.", "values": {"sites": {"Sn": {"Vzz_1e21_V_per_m2": -0.157, "asymmetry": 0.0}, "Se": {"Vzz_1e21_V_per_m2": -9.51, "asymmetry": 0.0, "Vzz_axis": "along ⟨111⟩"}}}, "structure": {"origin_choice": 2, "cell": {"a": 10.843}, "sites": [["Sn", "16c", 0, 0, 0], ["Se", "32e", 0.2501, 0.2501, 0.2501]], "relaxed_in": "r²SCAN+rVV10", "starting_structure": "a guess, made by putting other elements into another crystal's structure, and relaxing or resizing it with learned potentials"}, "ground_state": {"method": "r²SCAN+rVV10", "program": "dft", "energy_above_hull_meV_per_atom": 6, "magnetic_order": "none"}, "notes_on_the_results": {"notes": ["Among the atoms of Se, Vzz lies along 4 different directions.", "By Löwdin's projections, Se's p orbital along the axis of Vzz holds 1.58 electrons, and the two across it 1.43 each on average. These counts move charge from anions to cations, so they compare only between sites with like neighbours, and to about 0.03 electron. In our tests an imbalance of under 0.2 electron followed the gradient poorly.", "The remaining notes are on the crystal's structure and ground state.", "The crystal lies 6 meV per atom above another structure of this formula, a measured one (COD 1548807) in space group P-3m1.", "At its size, the gap in r²SCAN+rVV10 is typically 20 to 40% too narrow, by our tests, and can be under half the real one."]}, "run_times": {"this_property": ["r²SCAN+rVV10 single point with electric field gradients (12 atoms, 5×5×5 k-mesh): 15 s on 4 vCPUs (AMD EPYC).", "r²SCAN+rVV10 single point (12 atoms, 5×5×5 k-mesh): 16 s on 4 vCPUs (AMD EPYC).", "Together these used 2.1 vCPU-minutes."]}}